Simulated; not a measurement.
{"film": "amorphous In–Ga–Zn oxide (In:Ga:Zn = 1:3:6)", "defect": "an oxygen vacancy", "method": "Plane-wave PAW DFT in VASP 6.6.1, with the potentials In_d, Ga_d_GW, Zn, O and H, at 450 eV, in a periodic amorphous cell of about 72 metal atoms, made self-consistent at the one k-point (¼, ¼, ¼). Each run begins with a rough one in PBEsol, which in a charged cell gives a BRMIX warning, as it starts from neutral atoms. Every run is a single point at a structure that r²SCAN relaxed in our DFT code, in a cell that a learned potential had quenched. A defect's structure is a minimum from a search about one site. It needn't be the lowest there, nor its charge the stable one. The cell has one defect for about 100 O, and a uniform background cancels any charge. Its O are matched to the perfect film's by the least movement, which also names any vacant site, and a distance from the defect is from the nearest of that site and its H. r²SCAN and LAK are meta-GGAs, and HSE06 is a screened hybrid. A quadrupole coupling, as NMR sees it, is C_Q = eQV_zz/h, where V_zz is the largest principal value in size of the electric field gradient at the nucleus, with the atoms at rest and no spin. η is that tensor's asymmetry, from 0 to 1, and near 1 the sign of C_Q means little. Q is 2.85783 for ²H, −25.58 for ¹⁷O, 772 for ¹¹⁵In, 107 for ⁷¹Ga and 122 for ⁶⁷Zn, in mb (Pyykkö, Mol. Phys. 116, 1328, 2018), the last good to 8%. The cores are frozen, so their polarisation is left out. The atoms described are any H, any hydroxyl's O, the nearest metal to any H on metal and, where electrons are trapped, the nearby metal or pair of metals whose spheres gain most s electrons in r²SCAN. Beside an H, those must also match the metals that hold the electrons in our DFT code. If that leaves no O or no metal, the most changed one is added, which is that within 4 Å whose 1s level the defect moves most, up or down. In, Ga and Zn count as bonded to O within 2.65, 2.35 and 2.5 Å, and to H within 2.45, 2.2 and 2.25, and H to O within 1.3.", "film's_making": "The film is modelled by 8 cubic, periodic and stoichiometric cells of 154 atoms, with no surface and no hydrogen of their own. A learned potential cooled each from a melt, at 10 K/ps from 1,900 to 700 K, at no pressure. r²SCAN relaxed the cells to zero pressure, though a cube keeps a shear stress of about 1 GPa, and aged them: it put a vacancy (neutral, and +2) or a proton at each O, or a hydride beside each metal atom, relaxed, undid that and relaxed again, and kept any form that was over 0.04 eV lower with no O–O or metal–metal bond. A wider search can still find lower ones. A sputtered or ALD film isn't made so, and its structure may differ.", "known_errors": "Against PySCF's r²SCAN with all electrons in 11 small molecules, the gradients at In, Ga and Zn were on average 10 to 12% too small with the usual potentials, and 2 to 4% with semicore ones, which free the next s and p shells. With either they were about 4% too small at O, and 3% too large at H. In four cells of amorphous InGaZnO₄, semicore potentials raised In's by 10%, Ga's by 9% and Zn's by 4%. No value here is corrected for that. In five defects' cells with the usual potentials, a cutoff of 600 eV or four k-points moved an element's in r²SCAN by under 1% on average. No larger cell was tried, and no second code has repeated a film.", "lab_check": "Against seven measured couplings of Zn, Ga and O in crystalline oxides and hydroxides, r²SCAN's median miss was 20%, which misses our bar of 15%, LAK's 20% and HSE06's 18%. r²SCAN's were 20 to 26% too small at three Ga, 43% at the one Zn, and up to 17% too large at three O. With semicore potentials, which we tried afterwards, its median miss was 18%. We found none at In or H, or in a film.", "series": "Quadrupole couplings: oxygen vacancies in amorphous In–Ga–Zn oxide (In:Ga:Zn = 1:3:6)", "cell": {"name": "cell 1, site 88", "atoms_with_no_defect": "In7 Ga21 Zn42 O84", "side_Å": 12.53, "film's_density_g/cm³": 5.44}, "charge": "+2", "metals_about_the_vacant_site_in_the_perfect_film": "GaZn2", "atoms_within_4_Å_of_the_defect_or_described_below,_by_their_numbers_in_this_cell,_xyz_in_Å": "the vacant site: 0.00 0.00 0.00; Ga 8: 1.28 1.33 0.01; O 121: 1.17 0.40 1.60; O 85: 0.00 1.70 -1.33; Zn 47: -1.98 0.95 -1.32; O 127: 2.83 0.47 -0.54; Zn 44: 2.43 -1.17 1.31; O 74: -1.79 -0.61 -2.34; O 128: 1.31 -2.66 0.97; Zn 42: -0.20 -1.40 -2.98; O 146: 1.36 -0.16 -3.06; Zn 30: -0.51 -3.13 1.55; O 108: -3.29 1.34 -0.03; O 135: 1.75 3.06 0.44; Ga 19: 2.95 -0.39 -2.15; O 132: 0.02 -3.07 -2.11; O 73: -2.46 0.58 2.75; Ga 26: 1.47 0.32 3.43; Ga 10: -0.28 3.57 -1.23; O 97: -1.34 3.65 0.21", "about_this_form": ["The film doesn't go back once this defect is undone, so its changes include a lasting rearrangement."], "nuclei": [{"nucleus": "¹⁷O of atom 132", "is": "the most changed O within 4 Å", "neighbours_(and_how_many_O_each_metal_has)": "Zn at 1.90 Å (4 O), Zn at 1.91 Å (4 O), In at 2.00 Å (4 O)", "from_the_defect_Å": 3.73, "in_the_perfect_film": "Zn at 1.98 Å (4 O), Zn at 2.01 Å (3 O), Zn at 2.03 Å (4 O), In at 2.09 Å (4 O)", "moved_from_there_Å": 0.56, "in_the_perfect_film_in_r²SCAN": {"C_Q_MHz": 1.87, "η": 0.95}, "C_Q_MHz": {"r²SCAN": 5.57, "LAK": 5.03, "HSE06": 5.85}, "η": {"r²SCAN": 0.46, "LAK": 0.46, "HSE06": 0.48}}, {"nucleus": "⁶⁷Zn of atom 47", "is": "the most changed metal within 4 Å", "neighbours": "O at 1.88, 1.88, 2.11 and 2.25 Å; nearest metal Ga at 2.99 Å", "from_the_defect_Å": 2.56, "in_the_perfect_film": "O at 1.91, 1.96, 1.96 and 2.12 Å; nearest metal Ga at 3.06 Å", "moved_from_there_Å": 0.59, "in_the_perfect_film_in_r²SCAN": {"C_Q_MHz": 21.8, "η": 0.73}, "C_Q_MHz": {"r²SCAN": -32.4, "LAK": -32.7, "HSE06": -33.6}, "η": {"r²SCAN": 0.86, "LAK": 0.87, "HSE06": 0.83}}], "other_atoms_within_4_Å": {"columns": "the atom (and its neighbours), its distance from the defect in Å, C_Q in MHz in the perfect film in r²SCAN, the same here in r²SCAN, LAK and HSE06, and η here in r²SCAN", "rows": ["Ga 8 (4 O, was 5 O) 1.84 20.7 -12.4 -12.4 -13.0 0.73", "O 121 (Ga2Zn) 2.03 4.89 -5.44 -5.13 -5.66 0.77", "O 85 (Ga2Zn, was Ga3Zn) 2.16 2.34 3.93 3.80 4.04 0.79", "O 127 (Ga2Zn) 2.92 5.52 4.30 4.06 4.44 0.55", "Zn 44 (4 O, was 3 O) 3.00 55.8 20.8 21.3 21.7 0.79", "O 74 (GaZn2) 3.01 4.50 5.21 4.73 5.43 0.52", "O 128 (Zn3) 3.12 4.37 4.84 4.61 4.99 0.80", "Zn 42 (4 O) 3.30 -17.0 18.9 19.0 19.3 0.13", "O 146 (Ga2Zn, was Ga2Zn2) 3.35 4.01 5.10 4.83 5.23 0.70", "Zn 30 (4 O) 3.53 25.2 20.7 21.1 21.3 0.49", "O 108 (GaZn2) 3.55 5.11 4.78 4.47 4.94 0.54", "O 135 (Ga2Zn, was Ga3Zn) 3.55 -2.45 3.21 3.03 3.33 0.18", "Ga 19 (4 O) 3.67 -11.1 -11.3 -11.1 -11.6 0.62", "O 73 (Ga2Zn) 3.73 5.80 5.93 5.46 6.13 0.54", "Ga 26 (4 O) 3.74 22.4 13.9 13.9 14.5 0.95", "Ga 10 (4 O, was 5 O) 3.79 23.4 17.2 17.3 17.9 0.80", "O 97 (Ga2) 3.89 -5.08 -5.22 -4.90 -5.46 0.80"]}, "run_times": ["r²SCAN ground state, with core levels and field gradients, in VASP, 2 runs (153 to 154 atoms): 414 to 539 s each on 16 vCPUs (Intel Xeon).", "LAK ground state, with core levels and field gradients, in VASP (153 atoms): 835 s on 16 vCPUs (Intel Xeon).", "HSE06 ground state, with core levels and field gradients, in VASP (153 atoms): 2,783 s on 16 vCPUs (Intel Xeon)."]}